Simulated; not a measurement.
{"formula": "LaCuAl3", "space_group": "I4mm", "property": "optical response and colour of a metal", "method": {"name": "r²SCAN", "program": "dft", "known_error": "In our tests on 21 metals, its reflectance near 633 nm missed the measured one by 4 percentage points in the median, but by 19 to 28 in copper, TiN and AuAl₂, and in an earlier test by 38 in VN."}, "notes": ["The spectrum is that of independent particles, without local fields or spin–orbit coupling. The free electrons' damping isn't calculated, but taken as 0.1 eV. The transitions between bands are smeared by 0.1 eV, and their lifetimes, which would smooth peaks and dips, are left out.", "A reflectance is a flat surface's at normal incidence, and the colour is that of its mirror reflection in daylight. They and ε are means over polarisations. The film is free-standing and has that mean ε, and the sunlight is AM1.5G. The sphere is far smaller than the wavelength, and a value for a range is a mean over photon energy.", "r²SCAN puts the filled d bands of Cu too high, so any transitions from them begin too low, in a true metal by some tenths of an eV. r²SCAN misplaces the f levels of La, so the transitions from or to them are unreliable.", "The lowest plasmon is taken as the first energy at which ε₁ rises through zero with an ε₂ under 2, or under 5 if that zero is sharp. The strongest peak of energy loss can lie far higher. Over 8 eV ε₁ often grazes zero, so the plasmon can be many eV wide, and another zero could have counted. Its energy hasn't been tested against measurement."], "values": {"unscreened_plasma_energy_of_free_electrons_eV": 4.32, "least_unscreened_plasma_energy_over_polarisations_eV": 3.8, "polarisation_of_plasmon_and_onset": "across c", "lowest_plasmon_eV": 13.43, "interband_onset_eV": null, "reflectance_percent": {"450 nm": 56, "550 nm": 58, "633 nm": 58, "650 nm": 59}, "permittivity_at_633_nm": {"ε1": -1.5, "ε2": 26}, "interband_ε2": {"0.5 eV": 48, "0.75 eV": 42, "1 eV": 33, "1.25 eV": 33, "1.5 eV": 27, "2 eV": 25, "3 eV": 17, "5 eV": 9.4}, "plasmonic_quality_−ε1/ε2_at_633_nm": 0.06, "colour_CIELAB": {"L*": 81, "a*": 0, "b*": 1, "C*": 1}, "sunlight_absorbed_by_an_opaque_piece_percent": 40, "daylight_through_a_10_nm_film_percent": 19, "width_of_hyperbolic_range_eV": 0.0, "absorption_of_a_small_sphere_in_water_um2_per_um3": {"400 to 700 nm": 13, "700 to 1350 nm": 4.5}, "mean_interband_ε2_from_800_to_2500_nm": 37}, "structure": {"cell": {"a": 4.28, "c": 10.696}, "sites": [["La", "2a", 0, 0, 0], ["Cu", "2a", 0, 0, 0.3659], ["Al", "2a", 0, 0, 0.5937], ["Al", "4b", 0, 0.5, 0.2499]], "relaxed_in": "r²SCAN", "starting_structure": "a calculated one from the Materials Project"}, "ground_state": {"method": "r²SCAN", "program": "dft", "energy_above_hull_meV_per_atom": 0, "magnetic_order": "none"}, "notes_on_the_results": {"notes": ["The free electrons' plasma energy is 4.32 eV (4.6 across c and 3.8 along c). The plasmon is given for light polarised across c, where the crystal conducts best. That polarisation's ε₁ first rises through zero at 0.86 eV, but with an ε₂ of 31 that is too damped to count as a plasmon. The lowest zero that is sharp, or has little loss, is the plasmon at 13.43 eV.", "Up to 8 eV, the mean ε₂ of the transitions between bands has local peaks of 55 at 0.6 eV and 10 at 4.8 eV. For light polarised across c, the ε₂ of the transitions between bands is already over 1 at 0.3 eV, the lowest energy that is looked at, so no onset is given. A clear window, in which it stays under 1 just above the plasmon, is looked for only where the plasmon lies under 5 eV.", "At 633 nm, depending on the polarisation, it reflects 61% across c and 53% along c, a contrast of 7 points by the unrounded values.", "Between 0.5 and 5 eV, a small sphere of it in water absorbs with its most prominent peak at 4.48 eV, where its cross-section for each volume is 59 μm² per μm³ and ε is −3.6 + 8.2i for the polarisation that absorbs most. The sphere's plasmon needs ε₁ near −3.5 and a small ε₂.", "From 0.87 eV to 1.83 eV, ε₁ is negative for one polarisation and positive for another, and that is the widest of several such stretches. But to count as hyperbolic it has to be larger in size than ε₂ in both, and no such range is 0.05 eV wide. Within that stretch it comes nearest at 0.94 eV, where ε is 5.7 + 31i across c and −7.2 + 40i along c."]}, "run_times": {"this_property": ["r²SCAN single point with independent-particle optics (5 atoms, 576 k-points, 41 empty bands): 7.2 min on 4 vCPUs (Intel Xeon)."]}}